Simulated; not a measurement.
{"formula": "Ti3Ta2Mo", "space_group": "P-1", "property": "Bader charges", "method": {"name": "r²SCAN, with Bader's analysis of the density", "program": "our DFT code", "known_error": "In our tests on over 100 crystals, our DFT code's and VASP's mean charges of an element differed by 0.01 e in the median, and by about 0.3 e at most, in perchlorates, where our DFT code's match a calculation with all the electrons."}, "notes": ["Sites are numbered by element in the order of the structure's list, and are given only where an element's atoms differ by 0.05 e or more.", "A Bader charge is not an oxidation state: in a salt it's usually smaller, and in an alloy it also counts how the atoms share the space.", "Our own script averages the atoms' charges, and gives any maximum of the density on a bond between two like atoms of a non-metal or metalloid to those atoms.", "Electrons between the atoms, as in an electride, count as an atom's unless the density has a maximum there.", "The values leave out spin–orbit coupling."], "structure": {"cell": {"a": 5.332, "b": 5.35, "c": 7.371, "alpha": 98.9, "beta": 97.08, "gamma": 95.51}, "sites": [["Ti", "2i", 0.1013, 0.4613, 0.1962], ["Ti", "2i", 0.1552, 0.1031, 0.8808], ["Ti", "2i", 0.3772, 0.0467, 0.2695], ["Ta", "2i", 0.1321, 0.7904, 0.5347], ["Ta", "2i", 0.375, 0.3767, 0.6276], ["Mo", "2i", 0.38, 0.6906, 0.9557]], "relaxed_in": "r²SCAN", "starting_structure": "a calculated one from the Alexandria database"}, "values": {"mean_charges_e": {"Ti": 0.85, "Ta": -0.55, "Mo": -1.47}, "charges_of_unlike_sites_e": {"Ti1": 0.87, "Ti2": 0.82, "Ti3": 0.88, "Ta1": -0.69, "Ta2": -0.41}, "mean_basin_volumes_Å3": {"Ti": 12.4, "Ta": 21.3, "Mo": 22.7}}, "ground_state": {"method": "r²SCAN", "program": "our DFT code", "energy_above_hull_meV_per_atom": 78, "magnetic_order": "none"}, "run_times": {"this_property": ["Our DFT code, r²SCAN single point with Bader charges (12 atoms, 480 k-points): 46 s on 16 vCPUs (AMD EPYC)."]}}